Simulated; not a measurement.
{"formula": "Sc4TiO4Se4", "space_group": "C2/m", "property": "band gap under pressure", "method": {"name": "r²SCAN, from cells of slightly less and more volume with the shape and atoms relaxed, at 0 K", "program": "dft", "known_error": "In our tests of r²SCAN on nine mostly stiff crystals without moments, the gap's dE/d ln V was on average 1.0 eV from the measured one and its dE/dP 7 meV per GPa, though a soft crystal's error per GPa can be many times that."}, "caution": "Some of these results are doubtful; see the notes after them.", "structure": {"cell": {"a": 14.874, "b": 3.518, "c": 9.244, "beta": 117.34}, "sites": [["Sc", "4i", 0.2201, 0, 0.3354], ["Sc", "4i", 0.4705, 0, 0.6617], ["Ti", "2a", 0, 0, 0], ["O", "4i", 0.0542, 0, 0.2337], ["O", "4i", 0.3157, 0, 0.5876], ["Se", "4i", 0.1167, 0, 0.6348], ["Se", "4i", 0.3694, 0, 0.9836]], "relaxed_in": "r²SCAN", "starting_structure": "a calculated one from the Open Quantum Materials Database"}, "values": {"gap_slope_with_pressure_meV_per_GPa": -9.7, "gap_slope_with_log_volume_eV": 0.85, "least_direct_gap_slope_with_log_volume_eV": 2.62, "hydrostatic_bulk_modulus_GPa": 87.3}, "ground_state": {"method": "r²SCAN", "program": "dft", "energy_above_hull_meV_per_atom": 47, "band_gap_eV": 0.21, "magnetic_order": "none"}, "notes_on_the_results": {"notes": ["With 1% less and more volume (steps of 0.01 in ln V), and the shape and atoms relaxed, the pressure changes by +0.90 and −0.85 GPa, which is a bulk modulus of 87.3 GPa. Each 1% of volume changes a by 0.43%, b by 0.25% and c by 0.38%, and the angles too.", "The r²SCAN gap changes by −9 meV when squeezed and by +8 meV when stretched, so dE/d ln V is 0.85 eV and dE/dP is −9.7 meV per GPa.", "The least direct gap changes by −27 meV when squeezed and by +26 meV when stretched, so its dE/d ln V is 2.62 eV and its dE/dP is −30.0 meV per GPa.", "Its elastic constants didn't settle whether the structure is mechanically stable, and these results are for it with its symmetry kept.", "A slope of under 1 eV in the volume is within the method's error, so even its sign is unsure.", "The remaining notes are on the crystal's structure and ground state.", "In r²SCAN, a gap as narrow as this crystal's is often half the real one, or less."]}, "run_times": {"this_property": ["r²SCAN relaxation in a fixed cell, 7 runs (13 atoms, 192 k-points): from 10 s (1 step) to 25 s (6 steps) on 16 vCPUs (AMD EPYC), summing to 2.3 min.", "r²SCAN single point with band energies, 3 runs (13 atoms, 108 k-points, bands at 168 k-points): 13 s each on 16 vCPUs (AMD EPYC), summing to 39 s.", "Together these used 47 vCPU-minutes."]}}